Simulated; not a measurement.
{"formula": "Sc2MgTi", "space_group": "P4/mmm", "property": "surface energy and work function", "of": {"face": "(0 0 1)", "terminations": ["Sc, with Ti at 1.95 Å beneath it as cut", "Mg, with Sc at 2.27 Å beneath it as cut"]}, "method": {"name": "r²SCAN on a slab", "program": "dft", "known_error": "In our r²SCAN tests on four faces of Fe and Ni, work functions were 0.25 to 1.0 eV too low, and Fe's mean surface energy matched measurement; other magnets' are untested."}, "notes": ["The slab was started in the crystal's magnetic order, and no other was tried at the face.", "The surface stress is rough: in our test on one face of a metal, it went from 0.8 to 1.9 N/m with the mesh and the thickness.", "The moments are sizes, for each element's outermost atoms, however deep those lie. Each is within a sphere whose radius is about 0.4 of its atom's shortest bond, so a change in that bond at the face changes the value by that alone.", "The cut breaks 37.7 Sc–Mg (3.23 Å) bonds per nm², for the two new faces together.", "The slab's two sides differ, so its energy and stress are their means, and any pair of numbers is in the order of the terminations.", "The slab is bare and stoichiometric. A learned potential (PET-OMat) chose its cut and starting positions, from which r²SCAN relaxed it, with its middle held. A reconstruction may have been missed, and no other thickness was tried."], "caution": "The crystal's structure or ground state is in some doubt; see the notes after the results.", "structure": {"cell": {"a": 3.258, "c": 8.449}, "sites": [["Sc", "2g", 0, 0, 0.2688], ["Mg", "1c", 0.5, 0.5, 0], ["Ti", "1d", 0.5, 0.5, 0.5]], "relaxed_in": "r²SCAN", "starting_structure": "a calculated one from the Alexandria database", "slab": {"atoms": 16, "thickness_A": 16.9, "surface_cell": {"a": 4.61, "b": 4.61, "gamma": 90.0}}}, "values": {"mean_surface_energy_J_per_m2": 0.98, "work_function_eV": [3.17, 3.14], "mean_tensile_surface_stress_averaged_over_directions_N_per_m": 0.8, "outer_atoms_move_out_from_slab_middle_A": [{"Sc": -0.04}, {"Mg": -0.04}], "moment_within_spheres_of_topmost_atoms_μB": [{"Ti": 1.18}, {"Ti": 1.15}], "their_moment_within_spheres_in_the_crystal_μB": [{"Ti": 1.15}, {"Ti": 1.15}]}, "ground_state": {"method": "r²SCAN", "program": "dft", "energy_above_hull_meV_per_atom": 15, "magnetic_order": "antiferromagnetic"}, "notes_on_the_results": {"notes": ["The remaining notes are on the crystal's structure and ground state.", "Only some starts reach its moments, and DFT often gives such a metal moments that the real one lacks, so this one's may not be real."]}, "run_times": {"this_property": ["The learned potential PET-OMat, first guess at the structure, which DFT may not use (8 atoms): 8 s on 4 vCPUs (AMD EPYC).", "The learned potential PET-OMat, screening and relaxations of candidate slabs, 3 runs (at most 96 atoms): from 46 s (1 face) to 4.1 min (14 faces) on 16 vCPUs (AMD EPYC), summing to 6.2 min.", "r²SCAN relaxation in a fixed cell, 5 runs (spin-polarised, cell with vacuum): from 34 s (16 atoms, 64 k-points, 3 steps) to 9.9 min (64 atoms, 12 k-points, 6 steps) on 16 vCPUs, summing to 18 min.", "r²SCAN single point, 9 runs (spin-polarised): from 17 s (8 atoms, 1,152 k-points) to 10 min (32 atoms, 63 k-points, cell with vacuum) on 16 vCPUs, summing to 33 min.", "Together these used 15 vCPU-hours.", "These runs were for 5 cuts of its faces together."]}}